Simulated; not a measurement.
{"formula": "C14H16F3NO2", "space_group": "P-1", "property": "band gap", "method": {"name": "HSE06, without phonons or spin–orbit coupling, but for the values that name the coupling", "program": "dft", "known_error": "In our tests on crystals of molecules or rare-gas atoms, HSE06's gap was 2 to 4.6 eV narrower than our G₀W₀'s and 3.8 narrower than one measured band gap, though 0.3 above one edge of absorption."}, "notes": ["HSE06's band edges were sought on its k-mesh, at points where the ground state's bands lie at or near their edges, and where its own levels pointed to a narrower gap. So a place that symmetry doesn't fix is usually taken from those bands, and is only rough.", "Coordinates of k are in the reciprocal axes of the conventional cell."], "structure": {"cell": {"a": 6.294, "b": 9.209, "c": 12.472, "alpha": 106.35, "beta": 99.97, "gamma": 107.68}, "sites": [["C", "2i", 0.0087, 0.3171, 0.4565], ["C", "2i", 0.1056, 0.6552, 0.9526], ["C", "2i", 0.1298, 0.7416, 0.4616], ["C", "2i", 0.2572, 0.1507, 0.8746], ["C", "2i", 0.2695, 0.1118, 0.7603], ["C", "2i", 0.3023, 0.1786, 0.245], ["C", "2i", 0.3131, 0.7714, 0.1673], ["C", "2i", 0.323, 0.7321, 0.0521], ["C", "2i", 0.3804, 0.135, 0.1359], ["C", "2i", 0.4384, 0.4706, 0.2721], ["C", "2i", 0.4363, 0.2713, 0.089], ["C", "2i", 0.4581, 0.2298, 0.9686], ["C", "2i", 0.4628, 0.4223, 0.1519], ["C", "2i", 0.4862, 0.1517, 0.7396], ["H", "2i", 0.0489, 0.3683, 0.0169], ["H", "2i", 0.0961, 0.5408, 0.8913], ["H", "2i", 0.0998, 0.7344, 0.9018], ["H", "2i", 0.0892, 0.1216, 0.8921], ["H", "2i", 0.1123, 0.0522, 0.6881], ["H", "2i", 0.125, 0.1762, 0.2256], ["H", "2i", 0.1446, 0.7414, 0.1842], ["H", "2i", 0.2432, 0.0262, 0.0691], ["H", "2i", 0.271, 0.4833, 0.273], ["H", "2i", 0.3118, 0.0969, 0.2927], ["H", "2i", 0.3895, 0.3664, 0.3983], ["H", "2i", 0.3767, 0.6458, 0.6502], ["H", "2i", 0.4254, 0.4138, 0.6705], ["H", "2i", 0.5008, 0.5183, 0.1156], ["H", "2i", 0.5019, 0.8767, 0.349], ["H", "2i", 0.5317, 0.1005, 0.1528], ["O", "2i", 0.1017, 0.6658, 0.6289], ["O", "2i", 0.2178, 0.3356, 0.4864], ["N", "2i", 0.4525, 0.3471, 0.3252], ["F", "2i", 0.0143, 0.6603, 0.3482], ["F", "2i", 0.1707, 0.9012, 0.4812], ["F", "2i", 0.3383, 0.7269, 0.4781]], "relaxed_in": "r²SCAN+rVV10", "starting_structure": "a measured one from the Crystallography Open Database"}, "values": {"band_gap_eV": 5.34, "gap_type": "indirect", "valence_top_at": "zone-boundary point k = (0, 0, 0.5)", "conduction_bottom_at": "zone-boundary point k = (0.5, 0, 0)", "least_direct_gap_eV": 5.42, "least_direct_gap_at": "near k = (−0.24, 0.02, 0.29)", "band_gap_with_spin_orbit_eV": 5.34}, "ground_state": {"method": "r²SCAN+rVV10", "program": "dft", "energy_above_hull_meV_per_atom": 210, "band_gap_eV": 4.46, "magnetic_order": "none"}, "notes_on_the_results": {"notes": ["Spin–orbit coupling doesn't change the gap in r²SCAN on this structure, and so is taken not to change HSE06's.", "The remaining notes are on the crystal's structure and ground state.", "Its volume ends 6% smaller than in the measured structure from which it began. The calculation leaves out thermal and zero-point expansion."]}, "run_times": {"this_property": ["HSE06 single point with band energies (72 atoms, 12 k-points, bands at 7 k-points): 50 s on 32 vCPUs (Intel Xeon).", "r²SCAN single point, 2 runs (72 atoms): 7 s (24 k-points) and 30 s (72 k-points) on 16 vCPUs.", "r²SCAN single point with band energies, 2 runs (72 atoms, 24 k-points): 33 s (bands at 60 k-points) and 63 s (bands at 86 k-points) on 16 vCPUs (Intel Xeon).", "r²SCAN+SOC single point with band energies (72 atoms, 24 k-points, with a search for the band edges over many further k-points): 27 s on 16 vCPUs (AMD EPYC).", "Together these used 69 vCPU-minutes.", "Of these, the runs added for a study of the band edges with spin–orbit coupling (methods run: r²SCAN, r²SCAN+SOC) used 43 vCPU-minutes.", "A calculation may also rest on runs that weren't added for it."]}}